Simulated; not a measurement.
{"formula": "Co5AlO8", "space_group": "R-3m", "property": "magnetic ground state among collinear orders", "method": {"name": "r²SCAN+U (U = 2.3 eV on Co)", "program": "dft", "known_error": "On oxides and halides with a U in our tests, it told rightly whether a magnet has a net moment or is an antiferromagnet in 158 of 184, missed measured ordered moments by 0.3 μB on average, and gave an order to 10 of 11 that really have none. Its competing phases and elements may have used one too. Put on one zero, their energies agreed within 0.13 meV per atom in nine of ten, but about one magnetic run in fifty ended in another state."}, "notes": ["The moments are spins alone, and a site's is that within a sphere whose radius is about 0.4 of its atom's shortest bond.", "A label such as Co1 counts that element's sites, in the structure's order.", "In our tests on oxides, the gap in r²SCAN with a U missed measured ones by 0.5 eV on average, and was about as often too wide as too narrow."], "caution": "Some of these results are doubtful; see the notes after them.", "values": {"magnetic_order": "antiferromagnetic", "kind_of_order_is_decided_in_this_method": true, "net_moment_μB_per_formula_unit": 0.0, "site_moments_μB": {"Co1": [2.46, -2.46], "O1": [0.04, -0.04], "O2": [0.04, -0.04]}, "list_of_orders": [{"order": "the ground state's order (spins opposed in none of the Co1–Co1 pairs at 3.43 Å and all at 3.53 Å)", "energy_meV_per_magnetic_atom": -16.1}, {"order": "spins opposed in all of the Co1–Co1 pairs at 3.43 Å and 2/3 at 3.53 Å", "energy_meV_per_magnetic_atom": -13.8}, {"order": "spins opposed in all of the Co1–Co1 pairs at 3.43 Å and 1/3 at 3.53 Å", "energy_meV_per_magnetic_atom": -12.2}, {"order": "spins opposed in none of the Co1–Co1 pairs at 3.43 Å and 2/3 at 3.53 Å", "energy_meV_per_magnetic_atom": -7.8}, {"order": "parallel spins", "energy_meV_per_magnetic_atom": 0}]}, "structure": {"cell": {"a": 5.738, "c": 13.932}, "sites": [["Co", "6c", 0, 0, 0.3763], ["Co", "9d", 0.5, 0, 0.5], ["Al", "3a", 0, 0, 0], ["O", "6c", 0, 0, 0.2363], ["O", "18h", 0.1473, 0.8527, 0.0868]], "relaxed_in": "r²SCAN+U (U = 2.3 eV on Co)", "starting_structure": "a guess, made by putting other elements into another crystal's structure, and relaxing or resizing it with learned potentials"}, "ground_state": {"method": "r²SCAN+U", "program": "dft", "energy_above_hull_meV_per_atom": 0}, "notes_on_the_results": {"notes": ["By their coarse meshes of k-points, the list's energies can be several meV off.", "Spins are parallel out to 3.45 Å, and opposed in all of the Co1–Co1 pairs at 3.52 Å. The spins form (001) layers 1.2 to 3.4 Å apart, two up and two down.", "This is the lowest state found from 14 collinear starts. The list's distances and energies, per magnetic atom, are from rougher runs with fewer k-points, on the structure relaxed from parallel spins. With the two compared states relaxed and with the full k-points, this state lies 16.5 meV per magnetic atom below parallel spins. The list leaves out further states, from −7.7 up. The atoms that count as magnetic here are 2/5 of the Co.", "The electrons with a U may settle in several states, and this is the lowest that a search found in this cell. A run that starts from free atoms' orbitals, with high parallel spins, ends instead in a metal with moments of 3.0 μB. That lies 257 meV per atom above the lowest state that a search of the orbitals finds, with both on a starting guess that a learned potential had relaxed and DFT hadn't."]}}